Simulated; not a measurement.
{"material": "amorphous SiO₂/largely crystalline HfO₂ with an oxide layer of 75% Sc and 25% Sm", "family": "dipole layers between amorphous silica and largely crystalline hafnia", "design": {"dopant": "Sm", "codopant": "Sc", "share": 75}, "added_cations_1e14_per_cm2": {"Sc": 5.44, "Sm": 1.81}, "method": "Learned potentials made this structure. NEP89 quenched the two films, and PET-MAD relaxed them, and then, with every mass set to 25 u, melted the middle of the stack at 5000 K, held it at 3200 K for 4.5 ps, cooled it to 1400 K in 9 ps and then to 100 K, and relaxed it. r²SCAN in our DFT code at 500 eV (PAW, Γ point, dipole correction) then relaxed it for up to 12 steps, towards 0.12 eV/Å. Atoms tagged 0 stayed where the potentials put them, and those tagged 2 moved as one body. The undoped stacks' and crystalline oxides' values were calculated beforehand in our DFT code, with the same PAW files. A threshold shift is the vacuum step of a blank, which is the same stack with a layer of HfO₂, less this stack's. The learned potential is poor for open 4f shells, so it melted Y in place of Sm, and only the DFT relaxation tells the two apart. There Sm is trivalent, with its 4f electrons held in the core, so their levels are left out of the gap.", "check_against_measurements": "This method missed its check: for six elements, differences between mean shifts were 0.32 V off, where 0.25 was allowed and predicting no change gives 0.44. That supports a large change's direction, and not its size. The other quantities are unchecked. Measured with Sc alone, in other stacks: −0.05 V for a whole film of its oxide, with fixed charge taken out (Adachi et al., ECS Transactions 11(4), 157, 2007). No measured shift was compared for Sm.", "limits": "There is no silicon channel, gate metal or fixed charge, and the layer was put at the interface by hand. The potentials have no explicit long-range electrostatics. PET-MAD's energies favour large dipoles more than r²SCAN's do, so it probably exaggerates differences between layers. The slab's free faces can set its gap. The melt's height is fixed by an assumed volume for each oxide, which the added thickness mostly repeats.", "note": "This is one small glass. Its step scatters from glass to glass by 0.6 to 1.2 V, depending on the layer, so only the mean of many is a prediction. A state's shares are as our DFT code divides it among the atoms, and another division would give other shares.", "caution": "Some of these results are doubtful; see the notes after them.", "zero_of_the_shifts": "The blank only adds HfO₂ to HfO₂, which should shift nothing, yet its vacuum step lies 0.26 ± 0.05 V from that of the stack with no layer, for an unknown cause. So the zero of these shifts is unsure by about that much, and those from the blank were mostly more negative than the measured ones. This layer's mean shift is negative from the blank and positive from the stack with no layer, so the calculation doesn't show which way it moves a threshold.", "threshold_shift_of_all_cells_V": {"mean": -0.193, "standard_error": 0.064, "cells": 128, "mean_from_the_stack_with_no_layer": 0.072}, "r2SCAN": {"vacuum_step_hafnia_less_silica_eV": -0.723, "slab_gap_eV": 3.995, "highest_filled_state_shares": {"O": 0.95, "Si": 0.0, "Hf": 0.05, "Sc": 0.0, "Sm": 0.0}, "lowest_empty_state_shares": {"O": 0.41, "Si": 0.04, "Hf": 0.13, "Sc": 0.23, "Sm": 0.19}, "threshold_shift_V": -0.797, "largest_force_left_eV_per_angstrom": 1.132, "dopants": {"Sc": {"effective_coordination_number": 4.88, "oxygen_bond_angstrom": 2.066, "share_of_its_oxygens_on_Si": 0.29, "share_of_its_oxygens_on_Hf": 0.67}, "Sm": {"effective_coordination_number": 5.28, "oxygen_bond_angstrom": 2.402, "share_of_its_oxygens_on_Si": 0.18, "share_of_its_oxygens_on_Hf": 0.73}}, "Si_O_Si_bridges": 44, "oxygens_on_one_Si": 8, "O_O_bonds": 0}, "structure_from_the_learned_potentials": {"cell_angstrom": [10.5, 10.5, 29.0], "elements": "O Si O Si O O O Si O O Si Si O O Si Si O Si O Si O O O O O O Si O O Si Si O Si O O O O O O O O O Si O Si Si Si Si O O O O O O O O Si Si O O O O Si Si O O Si O O O O Si O O Hf O Hf O O O O O O O Hf Hf O Hf O O O O O O O O O O O Hf O Hf O O O Hf Hf O Hf O Hf O O O O Hf O O O O O Hf Hf Hf O Hf O Hf O O O O O Hf Hf O Hf Hf Hf O Hf O Hf O Sc Sc O O O O Sm Sm O Sc O O Sc Sc O O Sc O O O", "tags": "10011010111001110001011000111001110010000001100101111000100010110011111012112111111111122212211122222221211122212221212122211111222121122221112211111111111111111111", "positions_angstrom": [[5.826, 2.008, 12.502], [8.084, 5.656, 6.651], [2.458, 1.23, 7.847], [2.444, 0.059, 11.663], [4.08, 6.656, 10.08], [4.621, 7.228, 5.556], [2.319, 3.036, 9.899], [8.967, 0.831, 7.235], [3.48, 9.354, 11.096], [5.878, 8.277, 10.59], [2.765, 3.205, 11.41], [7.81, 8.662, 6.852], [7.625, 8.585, 8.486], [8.447, 7.026, 10.54], [1.33, 6.01, 12.132], [6.656, 9.259, 9.613], [8.011, 5.58, 8.279], [2.859, 3.557, 5.818], [8.404, 7.239, 6.324], [8.777, 6.954, 12.129], [5.014, 1.647, 7.294], [10.3, 6.452, 12.456], [2.85, 1.685, 12.07], [6.356, 9.006, 6.22], [0.539, 3.223, 8.016], [4.599, 8.04, 8.019], [5.688, 2.924, 11.197], [9.222, 4.633, 10.577], [4.574, 7.356, 12.635], [5.016, 5.669, 5.97], [3.93, 6.607, 8.446], [7.459, 10.198, 10.665], [1.236, 7.368, 9.293], [1.801, 4.406, 12.006], [9.648, 1.973, 6.287], [4.716, 5.544, 7.548], [1.362, 0.49, 10.514], [10.43, 6.488, 9.003], [6.643, 5.344, 5.886], [5.637, 10.237, 8.809], [2.336, 6.854, 8.203], [2.965, 3.714, 7.43], [6.07, 1.26, 8.441], [8.956, 3.303, 12.959], [4.396, 7.931, 11.104], [10.417, 3.417, 6.497], [4.815, 8.59, 6.49], [8.522, 9.804, 11.825], [9.85, 0.458, 8.53], [9.84, 9.552, 10.925], [9.958, 7.864, 15.33], [4.293, 3.762, 11.441], [1.666, 6.926, 10.824], [3.967, 4.629, 5.223], [7.546, 1.38, 7.794], [0.984, 8.976, 9.095], [5.65, 1.108, 13.817], [3.644, 0.997, 6.705], [3.87, 9.921, 6.275], [9.304, 4.615, 6.266], [6.884, 3.967, 11.251], [1.226, 3.705, 5.514], [9.017, 5.887, 9.527], [8.301, 4.317, 11.928], [8.76, 9.914, 6.448], [3.258, 1.998, 5.458], [0.183, 10.2, 9.717], [4.294, 1.224, 14.691], [5.772, 2.175, 9.762], [7.945, 5.718, 12.773], [8.715, 0.448, 12.886], [2.073, 2.758, 8.382], [9.97, 8.263, 18.131], [3.239, 9.161, 21.955], [8.373, 4.014, 18.256], [8.352, 7.856, 20.141], [1.487, 8.047, 22.241], [6.939, 7.486, 17.95], [7.251, 4.675, 16.663], [9.72, 5.569, 17.621], [7.604, 2.06, 17.783], [10.495, 0.954, 15.133], [4.679, 5.907, 18.125], [1.448, 8.072, 20.033], [3.302, 2.032, 19.28], [6.615, 6.291, 19.669], [5.03, 2.39, 20.184], [10.238, 0.134, 23.343], [8.486, 4.231, 23.77], [4.985, 4.231, 23.777], [1.576, 9.322, 16.228], [8.489, 1.425, 23.718], [1.489, 9.485, 23.767], [5.031, 7.525, 20.156], [6.413, 4.344, 19.05], [3.195, 8.021, 18.002], [10.237, 9.161, 21.954], [8.486, 9.483, 23.769], [4.987, 6.674, 23.72], [3.239, 5.381, 23.346], [10.234, 1.384, 21.759], [3.239, 0.13, 23.346], [1.484, 6.675, 23.712], [8.508, 2.756, 20.096], [1.483, 1.427, 23.716], [10.166, 1.589, 19.538], [10.099, 6.703, 19.494], [1.396, 5.627, 19.275], [6.737, 0.132, 23.346], [3.24, 3.911, 21.955], [8.486, 2.796, 22.244], [6.304, 10.337, 18.685], [6.733, 3.912, 21.956], [3.239, 1.384, 21.764], [4.988, 9.482, 23.773], [1.197, 4.497, 17.684], [6.732, 6.635, 21.764], [10.257, 3.059, 18.06], [6.735, 9.163, 21.954], [1.469, 2.431, 20.082], [10.237, 6.633, 21.759], [8.486, 8.047, 22.243], [6.736, 5.38, 23.348], [1.638, 9.291, 18.357], [8.55, 0.254, 19.874], [8.105, 9.252, 18.674], [8.537, 5.427, 19.779], [6.252, 0.68, 16.73], [1.49, 4.233, 23.769], [3.238, 6.634, 21.762], [4.991, 1.425, 23.722], [2.998, 3.574, 17.97], [8.488, 6.672, 23.713], [5.217, 4.112, 17.222], [4.936, 7.658, 16.989], [10.238, 3.909, 21.954], [4.987, 8.044, 22.244], [1.489, 2.795, 22.242], [10.238, 5.381, 23.342], [2.888, 0.245, 18.691], [6.826, 1.563, 19.626], [5.228, 9.518, 16.198], [4.986, 2.794, 22.246], [6.736, 1.386, 21.762], [3.21, 6.779, 19.612], [4.004, 5.885, 14.134], [0.155, 0.229, 18.156], [8.308, 8.396, 12.676], [3.702, 7.476, 15.302], [6.88, 1.506, 14.901], [8.234, 6.672, 16.146], [2.214, 0.536, 14.899], [1.985, 10.007, 13.106], [5.333, 8.52, 14.2], [4.572, 4.575, 15.425], [5.006, 2.058, 17.559], [10.004, 9.759, 16.18], [8.874, 1.776, 14.179], [2.103, 6.435, 13.49], [6.249, 7.152, 15.316], [1.43, 7.338, 15.266], [1.565, 5.625, 16.152], [5.899, 10.098, 13.328], [8.065, 9.906, 16.714]]}, "structure_after_r2SCAN": {"cell_angstrom": [10.5, 10.5, 29.0], "elements": "O Si O Si O O O Si O O Si Si O O Si Si O Si O Si O O O O O O Si O O Si Si O Si O O O O O O O O O Si O Si Si Si Si O O O O O O O O Si Si O O O O Si Si O O Si O O O O Si O O Hf O Hf O O O O O O O Hf Hf O Hf O O O O O O O O O O O Hf O Hf O O O Hf Hf O Hf O Hf O O O O Hf O O O O O Hf Hf Hf O Hf O Hf O O O O O Hf Hf O Hf Hf Hf O Hf O Hf O Sc Sc O O O O Sm Sm O Sc O O Sc Sc O O Sc O O O", "tags": "10011010111001110001011000111001110010000001100101111000100010110011111012112111111111122212211122222221211122212221212122211111222121122221112211111111111111111111", "positions_angstrom": [[5.79, 1.923, 12.24], [8.084, 5.656, 6.651], [2.458, 1.23, 7.847], [2.553, 0.08, 11.76], [4.09, 6.667, 10.062], [4.621, 7.228, 5.556], [2.277, 2.941, 9.907], [8.967, 0.831, 7.235], [3.539, 9.456, 10.981], [5.896, 8.266, 10.569], [2.731, 3.212, 11.403], [7.81, 8.662, 6.852], [7.625, 8.585, 8.486], [8.409, 7.07, 10.516], [1.295, 6.003, 12.044], [6.663, 9.269, 9.608], [8.011, 5.58, 8.279], [2.859, 3.557, 5.818], [8.404, 7.239, 6.324], [8.761, 7.069, 12.1], [5.014, 1.647, 7.294], [10.277, 6.521, 12.383], [2.84, 1.726, 12.115], [6.356, 9.006, 6.22], [0.539, 3.223, 8.016], [4.599, 8.04, 8.019], [5.669, 3.006, 11.096], [9.155, 4.686, 10.591], [4.37, 7.504, 12.557], [5.016, 5.669, 5.97], [3.93, 6.607, 8.446], [7.425, 10.262, 10.631], [1.232, 7.378, 9.27], [1.713, 4.4, 11.903], [9.648, 1.973, 6.287], [4.716, 5.544, 7.548], [1.324, 0.405, 10.706], [10.43, 6.488, 9.003], [6.643, 5.344, 5.886], [5.637, 10.237, 8.809], [2.336, 6.854, 8.203], [2.965, 3.714, 7.43], [6.07, 1.26, 8.441], [8.95, 3.493, 12.993], [4.38, 7.991, 11.025], [10.417, 3.417, 6.497], [4.815, 8.59, 6.49], [8.503, 9.888, 11.777], [9.85, 0.458, 8.53], [9.783, 9.524, 10.865], [9.532, 7.889, 14.993], [4.25, 3.779, 11.316], [1.68, 6.949, 10.782], [3.967, 4.629, 5.223], [7.546, 1.38, 7.794], [0.984, 8.976, 9.095], [5.792, 1.164, 13.634], [3.644, 0.997, 6.705], [3.87, 9.921, 6.275], [9.304, 4.615, 6.266], [6.802, 4.096, 11.354], [1.226, 3.705, 5.514], [8.998, 5.927, 9.526], [8.246, 4.448, 11.958], [8.76, 9.914, 6.448], [3.258, 1.998, 5.458], [0.198, 10.202, 9.741], [4.548, 1.369, 14.68], [5.849, 2.306, 9.657], [7.909, 5.872, 12.814], [8.766, 0.573, 12.772], [2.073, 2.758, 8.382], [9.49, 8.336, 17.795], [2.669, 9.251, 21.633], [7.782, 4.148, 17.959], [7.8, 7.964, 19.794], [0.917, 8.136, 21.918], [6.408, 7.608, 17.62], [6.674, 4.749, 16.35], [9.133, 5.674, 17.327], [7.014, 2.173, 17.497], [10.48, 0.973, 15.034], [3.939, 6.038, 17.744], [0.833, 8.13, 19.759], [2.722, 2.101, 18.902], [6.148, 6.47, 19.386], [4.442, 2.478, 19.844], [9.668, 0.224, 23.021], [7.916, 4.321, 23.447], [4.415, 4.32, 23.455], [1.065, 9.228, 16.068], [7.919, 1.515, 23.396], [0.92, 9.575, 23.445], [4.506, 7.603, 19.826], [5.831, 4.569, 18.734], [2.729, 8.326, 17.974], [9.667, 9.251, 21.632], [7.916, 9.573, 23.447], [4.417, 6.764, 23.398], [2.669, 5.471, 23.023], [9.664, 1.474, 21.437], [2.669, 0.22, 23.024], [0.914, 6.765, 23.39], [7.889, 2.852, 19.776], [0.913, 1.516, 23.394], [9.556, 1.696, 19.243], [9.563, 6.783, 19.174], [0.847, 5.725, 18.909], [6.168, 0.222, 23.024], [2.67, 4.001, 21.632], [7.916, 2.885, 21.921], [5.79, 10.402, 18.274], [6.163, 4.002, 21.634], [2.669, 1.474, 21.441], [4.418, 9.572, 23.451], [0.579, 4.554, 17.357], [6.162, 6.725, 21.442], [9.642, 3.13, 17.733], [6.165, 9.253, 21.631], [0.908, 2.471, 19.734], [9.667, 6.723, 21.437], [7.916, 8.136, 21.921], [6.166, 5.47, 23.025], [1.01, 9.363, 18.098], [7.944, 0.347, 19.585], [7.632, 9.377, 18.292], [8.019, 5.504, 19.524], [5.791, 0.88, 16.335], [0.92, 4.323, 23.447], [2.669, 6.724, 21.44], [4.421, 1.515, 23.4], [2.417, 3.647, 17.656], [7.919, 6.762, 23.391], [4.596, 4.228, 17.0], [4.376, 7.888, 16.865], [9.668, 3.999, 21.632], [4.417, 8.134, 21.922], [0.919, 2.885, 21.92], [9.668, 5.471, 23.02], [2.212, 0.518, 17.868], [6.233, 1.596, 19.31], [4.395, 9.772, 16.022], [4.416, 2.884, 21.924], [6.166, 1.476, 21.44], [2.65, 6.848, 19.315], [3.972, 6.161, 14.152], [-0.49, 0.276, 17.949], [8.275, 8.502, 12.625], [3.064, 7.578, 15.322], [6.994, 1.63, 14.676], [7.607, 6.715, 15.6], [2.264, 0.623, 15.312], [2.571, 9.961, 13.311], [4.42, 9.018, 14.031], [4.135, 4.523, 15.149], [4.444, 2.143, 17.27], [9.575, 9.735, 15.792], [8.961, 1.894, 14.103], [2.058, 6.433, 13.371], [5.46, 7.376, 15.001], [1.004, 7.293, 14.961], [0.892, 5.537, 15.763], [5.94, 10.093, 13.33], [7.587, 9.968, 16.33]]}, "notes_on_the_results": {"known_limit": "Where our DFT code holds a lanthanide's 4f shell in the core, it uses pslibrary's PAW files with an added f projector. That projector was set by agreement with VASP, so a repeat in VASP isn't wholly independent. "}, "run_times": ["melt and quench of 2 cells with the learned potential PET-MAD, 64 runs (164 atoms): 2,531 to 5,647 s each on 4 vCPUs (AMD EPYC, Intel Xeon).", "r²SCAN relaxation in our DFT code, 128 runs (164 atoms): 131 to 772 s each on 16 vCPUs (AMD EPYC, Intel Xeon).", "HSE06 single point in our DFT code, 4 runs (164 atoms): 539 to 1,003 s each on 16 vCPUs (AMD EPYC, Intel Xeon)."]}